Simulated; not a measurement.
{"formula": "RbPb2PuCl8", "space_group": "Pmmm", "property": "relaxed structure and formation energy", "method": {"name": "r²SCAN+rVV10", "program": "dft", "known_error": "On compounds of Pa to Cm in our tests, with or without rVV10, it missed over 50 measured formation enthalpies by 0.07 to 0.08 eV per atom and 147 volumes by 2.2% on average."}, "notes": ["A learned potential took the relaxation's first steps, and DFT finished it. No distortion of lower symmetry was looked for, except any that an order of spins or orbitals brings, so the crystal may be unstable against one.", "The values with spin–orbit coupling rest on a further run, with no atom moved and the spins started along c. All the others leave it out. With Pa to Cm we haven't tested the coupling's effect on the formation energy against measurement, and it can differ much between functionals and between programs.", "The hull is built from a list of measured and predicted phases of these elements, in the same method. Most of those were relaxed by a learned potential and then loosely by DFT, which in a few left the potential's cell as it was.", "In our tests the cohesive energies of Th to Cm missed by up to 1 eV per atom.", "Without spin–orbit coupling, which lowers free atoms of Tl, Pb, Bi and Po, the cohesive energy is too high.", "The density takes Pu's mass number as 244.", "A label such as Cl1 counts that element's sites, in the structure's order.", "The formation energy is relative to bcc Rb, fcc Pb, distorted δ-Pu (not its usual form, antiferromagnetic in r²SCAN+rVV10, unlike the real metal) and Cl₂ molecules.", "Our list of phases has no other structure of this formula, so none was compared.", "A partly filled 5f shell has several states in r²SCAN, and a calculation can end in one that is up to 0.1 eV per atom above the lowest, with another gap and another ranking of the magnetic orders.", "The moments on plutonium are the spins alone, without the orbital moment, which opposes the spin and is usually as large or larger. The real moments on plutonium, and their order, may be quite different, or they may vanish. With five 5f electrons plutonium's real moment is about 1 μB at most, and with six it is zero, so a larger spin here doesn't mean a larger real moment.", "Plutonium has no stable isotope, so this crystal is radioactive.", "r²SCAN+rVV10 can choose the wrong magnetic order, or give one to a crystal that really has none."], "caution": "Some of these results are doubtful; see the notes after them.", "values": {"formation_energy_eV_per_atom": -1.924, "energy_above_hull_meV_per_atom": 50, "cohesive_energy_eV_per_atom": 3.69, "band_gap_eV": 0.91, "gap_is_direct": false, "least_direct_gap_eV": 0.95, "density_g_per_cm3": 4.98, "volume_Å3_per_atom": 28.54, "magnetic_order": "ferromagnetic", "kind_of_order_is_decided_in_this_method": false, "net_moment_μB_per_formula_unit": 5.0, "formation_energy_with_spin_orbit_eV_per_atom": -1.859, "band_gap_with_spin_orbit_eV": 0.81, "dimensions_of_bonding": 3, "is_polar": false, "nearest_neighbours_Å": {"Pu–Cl": 2.81, "Pb–Cl": 2.85, "Rb–Cl": 3.14}, "neighbours": {"Rb": "8 Cl (4 at 3.14 and 4 at 3.23 Å) [RbCl₈ cube]", "Pb": "8 Cl (2 at 2.85, 4 at 3.06 and 2 at 3.19 Å) [PbCl₈ cube]", "Pu": "8 Cl (4 at 2.81 and 4 at 2.95 Å) [PuCl₈ cube]", "Cl1": "2 Pb at 2.85 Å (110° apart) and 2 Rb at 3.14 Å", "Cl2": "2 Pu at 2.95 Å and 2 Pb at 3.19 Å", "Cl3": "1 Pu at 2.81 Å, 2 Pb at 3.06 Å and 1 Rb at 3.23 Å"}, "lowest_mixture_of_other_formulas": [{"formula": "PbCl2", "space_group": "Pnma", "share_of_atoms": 0.5, "formation_energy_eV_per_atom": -1.464, "structure_is_from": "the Materials Project"}, {"formula": "Rb2PuCl5", "space_group": "Pnma", "share_of_atoms": 0.333, "formation_energy_eV_per_atom": -2.468, "structure_is_from": "the Materials Project"}, {"formula": "PuCl3", "space_group": "P6_3/m", "share_of_atoms": 0.167, "formation_energy_eV_per_atom": -2.514, "structure_is_from": "the Materials Project"}], "energy_above_that_mixture_meV_per_atom": 50}, "structure": {"cell": {"a": 4.994, "b": 7.08, "c": 9.687}, "sites": [["Rb", "1a", 0, 0, 0], ["Pb", "2t", 0.5, 0.5, 0.2409], ["Pu", "1c", 0, 0, 0.5], ["Cl", "2o", 0.5, 0.2691, 0], ["Cl", "2p", 0.5, 0.2231, 0.5], ["Cl", "4u", 0, 0.2546, 0.2771]], "relaxed_in": "r²SCAN+rVV10", "before_relaxation": {"source": "a calculated one from the Alexandria database", "space_group": "P2/m", "cell": {"a": 6.736, "b": 9.039, "c": 6.857, "beta": 90.9}, "sites": [["Rb", "1a", 0, 0, 0], ["Pb", "2l", 0.5, 0.2488, 0.5], ["Pu", "1b", 0, 0.5, 0], ["Cl", "2m", 0.2772, 0, 0.6245], ["Cl", "2n", 0.2505, 0.5, 0.6836], ["Cl", "4o", 0.2381, 0.2874, 0.1595]]}}, "notes_on_the_results": {"notes": ["The lowest orders that were compared lie within 1 meV per magnetic atom of each other, so in this method the crystal would order only below about 10 K, if at all, unless other pairs of spins couple more strongly.", "The crystal's relaxation moved far from the starting structure.", "The crystal's relaxation began in space group P2/m with 12 atoms in the primitive cell, and ended within 0.03 Å of the higher symmetry of space group Pmmm.", "Through its 8 Cl, Pb shares edges with 4 Pb and 4 Pu. Through its 8 Cl, Pu shares edges with 8 Pb and 2 Pu. That count leaves out Rb.", "The magnetic order is undecided, since the lowest states are too close to rank with confidence.", "The band gap is indirect, from the zone-boundary point k = (0, 0.5, 0) to the zone-boundary point k = (0.5, 0, 0). Both edges of the gap belong to the majority spin. The least direct gap within one spin lies at the zone-boundary point k = (0, 0.5, 0.5). r²SCAN puts the filled 5f levels of plutonium too high and the empty ones too low, so the real gap may be much wider than r²SCAN's, as it was by 1.5 to 2 eV in our tests of three dioxides. Here k is in the reciprocal axes of the conventional cell.", "Spin–orbit coupling changes the gap by at most a third, and on average narrows the direct gaps by under a third of the least one, so the bands are taken not to be inverted by it."]}, "run_times": {"relaxation_and_ground_state": ["The learned potential PET-OMat, first guess at the structure, which DFT may not use (12 atoms): 7 s on 4 vCPUs (AMD EPYC).", "r²SCAN+rVV10 single point (12 atoms, 24 k-points, spin-polarised): 3.3 min on 4 vCPUs (Intel Xeon).", "r²SCAN+rVV10 single point, 19 runs (spin-polarised): from 9 s (12 atoms, 72 k-points, light settings) to 4.3 min (24 atoms, 32 k-points, light settings) on 16 vCPUs, summing to 21 min.", "r²SCAN+rVV10 relaxation, 6 runs (spin-polarised): from 54 s (12 atoms, 48 k-points, 5 steps) to 8.4 min (12 atoms, 24 k-points, 21 steps) on 16 vCPUs, summing to 22 min.", "r²SCAN+rVV10 single point with band energies, 3 runs (12 atoms, spin-polarised): from 28 s (36 k-points, bands at 18 k-points) to 85 s (120 k-points, bands at 127 k-points) on 16 vCPUs (Intel Xeon), summing to 3.0 min.", "r²SCAN+rVV10+SOC single point with band energies, 2 runs (12 atoms, 36 k-points): 3.2 min (bands at 18 k-points) and 11 min (with a search for the band edges over many further k-points) on 16 vCPUs (Intel Xeon).", "Together these used 16 vCPU-hours."]}}